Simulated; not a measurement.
{"formula": "Y5PtSe4", "space_group": "I4/mmm", "property": "electric field gradients and quadrupole couplings", "method": {"name": "r²SCAN", "program": "dft", "known_error": "In our tests on 74 crystals, 83 quadrupole couplings of various elements lay typically 10% from the measured ones, and within 25% four times in five, though small ones can be far off."}, "notes": ["The gradients are for atoms at rest. Vzz is the tensor's principal value of largest size. A site's number counts its element's sites in the structure's order.", "Spin–orbit coupling is left out, which can move the gradients at and beside Pt. In our tests it moved some heavy elements' by next to nothing, and Bi's in Bi₂Se₃ by over half."], "caution": "Some of these results are doubtful; see the notes after them.", "structure": {"cell": {"a": 4.058, "c": 29.391}, "sites": [["Y", "2a", 0, 0, 0], ["Y", "4e", 0, 0, 0.2048], ["Y", "4e", 0, 0, 0.4045], ["Pt", "2b", 0, 0, 0.5], ["Se", "4e", 0, 0, 0.1053], ["Se", "4e", 0, 0, 0.3036]], "relaxed_in": "r²SCAN", "starting_structure": "a calculated one from the Alexandria database"}, "values": {"sites": {"Y1": {"Vzz_1e21_V_per_m2": 8.27, "asymmetry": 0.0}, "Y2": {"Vzz_1e21_V_per_m2": null}, "Y3": {"Vzz_1e21_V_per_m2": -1.58, "asymmetry": 0.0}, "Pt": {"Vzz_1e21_V_per_m2": null}, "Se1": {"Vzz_1e21_V_per_m2": -0.3, "asymmetry": 0.0, "Vzz_axis": "along c (towards a neighbouring Y)"}, "Se2": {"Vzz_1e21_V_per_m2": 1.58, "asymmetry": 0.0, "Vzz_axis": "along c (towards a neighbouring Y)"}}}, "ground_state": {"method": "r²SCAN", "program": "dft", "energy_above_hull_meV_per_atom": 56, "magnetic_order": "none"}, "notes_on_the_results": {"notes": ["In 10²¹ V/m², Vzz comes out as −0.23 (asymmetry 0.00) at Y2. That isn't given as a value, since it changes much with the k-points.", "In 10²¹ V/m², Vzz comes out as −13.7 (asymmetry 0.00) at Pt. That isn't given as a value, since it's what is left of large parts that cancel, on which our codes have disagreed.", "By Löwdin's projections, Se1's p orbital along the axis of Vzz holds 1.58 electrons, and the two across it 1.57 each on average; Se2's p orbital along the axis of Vzz holds 1.56 electrons, and the two across it 1.56 each on average. These counts move charge from anions to cations, so they compare only between sites with like neighbours, and to about 0.03 electron. In our tests an imbalance of under 0.2 electron followed the gradient poorly.", "At Y1 and Y3, a coarser mesh of k-points may change the gradient by up to a quarter, or by 0.04 × 10²¹ V/m² where it is small."]}, "run_times": {"this_property": ["r²SCAN single point with electric field gradients, 2 runs (10 atoms): 13 s (1,024 k-points) and 15 s (1,600 k-points) on 16 vCPUs (AMD EPYC).", "r²SCAN single point (10 atoms, 400 k-points): 28 s on 4 vCPUs (AMD EPYC).", "Together these used 9.3 vCPU-minutes."]}}